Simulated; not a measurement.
{"formula": "NaAgCu2F8", "space_group": "I-4", "property": "magnetic ground state among collinear orders", "method": {"name": "r²SCAN+U (U = 3 eV on Cu)", "program": "dft", "known_error": "It can choose the wrong order, or give one to a crystal that really has none, and on three antiferromagnets of divalent Cu in our tests, r²SCAN with a U made the strongest coupling 1.3 to 1.9 times the measured one. Its competing phases and elements may have used any of our builds. Put on one zero, their energies agreed within 0.13 meV per atom in nine of ten, but about one magnetic run in fifty ended in another state."}, "notes": ["The moments are spins alone, and a site's is that within a sphere whose radius is about 0.4 of its atom's shortest bond.", "A label such as Cu2 counts that element's sites, in the structure's order.", "Where Cu is beyond divalent, the gap and the moments can be false: r²SCAN with a U gave both to LaCuO₃, whose films are paramagnetic metals (Wang et al., arXiv:2504.07369, 2025)."], "caution": "Some of these results are doubtful; see the notes after them.", "structure": {"cell": {"a": 5.395, "c": 10.145}, "sites": [["Na", "2a", 0, 0, 0], ["Ag", "2c", 0, 0.5, 0.25], ["Cu", "2b", 0, 0, 0.5], ["Cu", "2d", 0, 0.5, 0.75], ["F", "8g", 0.126, 0.2995, 0.4974], ["F", "8g", 0.1582, 0.8115, 0.7578]], "relaxed_in": "r²SCAN+U (U = 3 eV on Cu)", "starting_structure": "a calculated one from the Alexandria database"}, "values": {"magnetic_order": "ferrimagnetic", "kind_of_order_is_decided_in_this_method": true, "net_moment_μB_per_formula_unit": 0.0, "site_moments_μB": {"Ag": 0.54, "Cu2": -0.73, "F2": 0.04}, "list_of_orders": [{"order": "the ground state's order (spins opposed in all of the Ag–Cu2 pairs at 3.82 Å and all at 5.07 Å)", "energy_meV_per_magnetic_atom": 0}, {"order": "spins opposed in all of the Ag–Cu2 pairs at 3.82 Å and none at 5.07 Å", "energy_meV_per_magnetic_atom": 0.0}, {"order": "spins opposed in half of the Ag–Cu2 pairs at 3.82 Å and half at 5.07 Å", "energy_meV_per_magnetic_atom": 43}, {"order": "spins opposed in half of the Ag–Cu2 pairs at 3.82 Å and all at 5.07 Å", "energy_meV_per_magnetic_atom": 48}]}, "ground_state": {"method": "r²SCAN+U", "program": "dft", "energy_above_hull_meV_per_atom": 127}, "notes_on_the_results": {"notes": ["By their coarse meshes of k-points, the list's energies can be several meV off.", "Spins are opposed in all of the Ag–Cu2 pairs at 3.82 Å and in all at 5.07 Å. The pairs that F bridges at over 140° are Ag–F–Cu at 3.82 Å (145°), all opposed.", "This is the lowest state found from nine collinear starts. The list's distances and energies, per magnetic atom, are from rougher runs with fewer k-points, on the structure relaxed from parallel spins. Some spins of a parallel start turned over by themselves, so there is no relaxed parallel state to compare with. The list leaves out further states, from +48 up. The atoms that count as magnetic here are all of the Ag and half of the Cu.", "The electrons with a U may settle in several states, and this is the lowest that a search found in this cell.", "The crystal has moments on Ag, which has no U, and in our tests on such compounds the gap in r²SCAN+U was typically a third of HSE06's."]}}